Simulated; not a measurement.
{"formula": "BaSrTa2O7", "space_group": "Immm", "property": "Seebeck coefficient against doping and temperature", "of": {"carriers": "electrons"}, "method": {"name": "Boltzmann equation at a constant relaxation time, on HSE06's bands with spin–orbit coupling, as our own script fitted them to its levels and r²SCAN's", "program": "The DFT code and BoltzTraP2 26.3.1", "known_error": "In our only tests with gaps over 1 eV in r²SCAN, on three oxides and TiCoSb, whose gaps reach 2.2 eV, it fell short of all 14 measured coefficients, typically by a third. Our checks add no k-points between the lines that a note describes, so a value can occasionally be off by several times what they show, above all where many bands cross near an edge, as in a supercell."}, "notes": ["Each mass is that of one parabolic band with as many electrons and the same conductivity or Seebeck coefficient.", "While one sign of carrier conducts, the coefficient depends on how the relaxation time changes with energy, and not on its length. The second set of values has scattering in proportion to the density of states, which in doped crystals missed measurements by more, nearly always falling short, and sometimes had the wrong sign.", "The highest power factor is sought among the dopings of 10¹⁷ to 10²¹ per cm³ that give the coefficient the carriers' own sign, and leave the Fermi level within 0.5 eV of the gap.", "Doping only moves the Fermi level in the static crystal's bands, which is crude at 10²¹ per cm³. Phonon drag and polarons are left out, and whether the crystal can be so doped or so heated isn't calculated.", "The remaining notes are on the crystal's structure and ground state.", "The gap in r²SCAN is typically 20 to 30% too narrow, by our tests."], "caution": "Some of these results are doubtful; see the notes after them.", "values": {"net_doping_per_cm3": [1e+18, 1e+19, 1e+20, 1e+21], "seebeck_coefficient_microvolt_per_K": {"300 K": [-479, -281, -100, -20], "600 K": [-559, -361, -174, -40], "900 K": [-609, -411, -219, -59]}, "seebeck_coefficient_with_scattering_by_density_of_states_microvolt_per_K": {"300 K": [-469, -270, -71, -16], "600 K": [-524, -326, -132, -33], "900 K": [-569, -371, -180, -49]}, "seebeck_coefficient_by_axis_microvolt_per_K": {"a": {"300 K": [-479, -281, -100, -20], "600 K": [-559, -361, -174, -40], "900 K": [-609, -411, -219, -59]}, "b": {"300 K": [-479, -281, -100, -19], "600 K": [-558, -361, -174, -39], "900 K": [-609, -411, -219, -59]}, "c": {"300 K": [null, null, null, null], "600 K": [null, null, null, null], "900 K": [null, null, null, null]}}, "conductivity_over_relaxation_time_1e18_per_ohm_m_s": {"300 K": [0.058, 0.58, 5.6, 49], "600 K": [0.056, 0.56, 5.5, 48], "900 K": [0.054, 0.54, 5.4, 48]}, "conductivity_over_relaxation_time_by_axis_1e18_per_ohm_m_s": {"a": {"300 K": [0.085, 0.85, 8.3, 72], "600 K": [0.083, 0.82, 8.1, 71], "900 K": [0.08, 0.8, 7.9, 70]}, "b": {"300 K": [0.088, 0.88, 8.6, 74], "600 K": [0.086, 0.85, 8.4, 73], "900 K": [0.083, 0.83, 8.2, 72]}, "c": {"300 K": [null, null, null, null], "600 K": [null, null, null, null], "900 K": [null, null, null, null]}}, "fermi_level_above_the_conduction_band_bottom_eV": {"300 K": [-0.09, -0.03, 0.07, 0.41], "600 K": [-0.22, -0.1, 0.05, 0.41], "900 K": [-0.38, -0.19, 0.01, 0.4]}, "conductivity_mass_in_electron_masses": {"300 K": [0.49, 0.49, 0.5, 0.58], "600 K": [0.5, 0.5, 0.51, 0.58], "900 K": [0.52, 0.52, 0.53, 0.59]}, "seebeck_mass_in_electron_masses": {"300 K": [0.9, 0.88, 0.78, 0.66], "600 K": [0.83, 0.83, 0.82, 0.67], "900 K": [0.82, 0.81, 0.81, 0.67]}, "highest_power_factor_over_relaxation_time_1e10_W_per_m_K2_s": {"300 K": 6.3, "600 K": 18, "900 K": 29}, "doping_at_that_power_factor_per_cm3": {"300 K": 4e+19, "600 K": 2e+20, "900 K": 3e+20}, "seebeck_coefficient_at_that_power_factor_microvolt_per_K": {"300 K": -159, "600 K": -130, "900 K": -149}, "gap_of_these_bands_eV": 3.74}, "structure": {"cell": {"a": 3.993, "b": 7.838, "c": 20.294}, "sites": [["Ba", "4i", 0, 0, 0.2378], ["Sr", "2a", 0, 0, 0], ["Sr", "2d", 0.5, 0, 0.5], ["Ta", "8l", 0, 0.2519, 0.3972], ["O", "4h", 0, 0.2129, 0.5], ["O", "4i", 0, 0, 0.3877], ["O", "4j", 0.5, 0, 0.0795], ["O", "8l", 0, 0.2464, 0.0924], ["O", "8l", 0, 0.2964, 0.3072]], "relaxed_in": "r²SCAN", "starting_structure": "a measured one from the Crystallography Open Database"}, "ground_state": {"method": "r²SCAN", "program": "dft", "energy_above_hull_meV_per_atom": 0, "magnetic_order": "none"}, "notes_on_the_results": {"notes": ["The bands are r²SCAN's, corrected by a fit to HSE06's own levels at 36 k-points. Near the edges the fit misses a point that is left out of it by about 3 meV, on average.", "The bands have a gap of 3.74 eV, against a gap of 2.73 eV in r²SCAN with spin–orbit coupling.", "Within 0.3 eV of their bottom, the conduction bands have minima at Γ (one valley) and at the zone-boundary point k = (0, 0, 1) (one valley, 0.13 eV higher). Here k is in the reciprocal axes of the conventional cell. Valleys with a barrier of under 15 meV between them count as one. Where two bands cross, the interpolation can make the crossing look like a valley.", "The sums count the calculated bands' states within 1.2 eV of the band edges, with BoltzTraP2's limit on the Fermi function's argument (fd._FD_XMAX) set to 60. For the second set, our script finds the mean squared velocity at each energy in bins of 0.005 meV, on up to eight randomly shifted k-meshes.", "BoltzTraP2 interpolated the bands from 556 k-points that symmetry leaves distinct, and misses further points near the edges by about 1 meV. The crystal's lattice planes lie up to 10.1 Å apart, so each k-point near a band edge was put on a line of 16 across the zone, at right angles to those planes. As a check, the sums were repeated with lines of half as many, and with a Fourier series that is smoother from one line to the next, each time with other random shifts. That changes the given tables of Seebeck coefficients and conductivities by 5% or less, with a coefficient's size taken as at least 86 μV/K and at most 500. Any that it changes by over 5%, or doesn't give, is null, as is an axis's coefficient wherever its conductivity is. So is any mass or power factor that rests on one, or itself changes by over 10%, or whose best doping isn't settled. The values along an axis are null wherever it conducts under 2% as well as the best, since the fit's errors of a few meV can exceed the bands' own dispersion along it.", "The values without an axis are for grains of all orientations side by side. It can conduct under 5% as well along c as it does at best, so the coefficient there is of little use."]}, "run_times": {"this_property": ["r²SCAN+SOC single point with band energies, 10 runs (22 atoms, 36 k-points): from 16 s (bands at 6 k-points) to 2.7 min (bands at 77 k-points) on 16 vCPUs, summing to 13 min.", "Gaussian-process model of a hybrid's correction to the bands, 3 runs: 2 to 3 s each on 4 vCPUs (AMD EPYC), summing to 7 s.", "HSE06+SOC single point with band energies, 3 runs (22 atoms, 15 k-points, light settings): from 1.7 min (bands at 12 k-points) to 2.0 min (bands at 9 k-points) on 32 vCPUs (AMD EPYC), summing to 5.6 min.", "BoltzTraP2, band interpolation and Boltzmann transport, 3 runs (22 atoms, 16 bands): from 24 s (304 irreducible k-points) to 31 s (556 irreducible k-points) on 4 vCPUs (AMD EPYC), summing to 79 s.", "BoltzTraP2, band interpolation and search for valleys (22 atoms, 16 bands, 177 irreducible k-points): 4 s on 4 vCPUs (AMD EPYC).", "Together these used 6.5 vCPU-hours."]}}